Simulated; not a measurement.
{"formula": "La2Rh4AuGe3", "space_group": "P-4m2", "property": "Mössbauer parameters", "of": {"nucleus": "197Au"}, "method": {"name": "r²SCAN", "program": "dft", "known_error": "Those of linear gold(I) were 11 to 38% too small, and those of square-planar gold(III) up to 1.9 mm/s off, most of all where the measured one is near zero."}, "notes": ["Spin–orbit coupling is left out, which can move the gradients at and beside Au. In our tests it moved some heavy elements' by next to nothing, and Bi's in Bi₂Se₃ by over half.", "The line was fitted to shifts from −1.47 to +2.45 mm/s, so one outside that range may be further off."], "structure": {"cell": {"a": 4.243, "c": 10.559}, "sites": [["La", "2g", 0, 0.5, 0.2558], ["Rh", "1a", 0, 0, 0], ["Rh", "1b", 0.5, 0.5, 0], ["Rh", "2g", 0, 0.5, 0.6507], ["Au", "1c", 0.5, 0.5, 0.5], ["Ge", "1d", 0, 0, 0.5], ["Ge", "2g", 0, 0.5, 0.8794]], "relaxed_in": "r²SCAN", "starting_structure": "a calculated one from the Alexandria database"}, "values": {"sites": {"Au": {"isomer_shift_mm_per_s": null, "quadrupole_splitting_mm_per_s": 0.12, "Vzz_1e21_V_per_m2": 1.17, "asymmetry": 0, "Vzz_axis": "along c"}}}, "ground_state": {"method": "r²SCAN", "program": "dft", "energy_above_hull_meV_per_atom": 87, "magnetic_order": "none"}, "notes_on_the_results": {"notes": ["The parameters are for atoms at rest. Velocities are for the γ ray of 77.3 keV. The splitting has the sign of eQVzz, for the ground level's tabulated quadrupole moment Q of +547 mb (Stone, IAEA, INDC(NDS)-0833, 2021).", "At Au the isomer shift comes out as +3.53 mm/s.", "By Löwdin's projections in the DFT code, Au's d orbitals hold 9.60 electrons, and dxy + dx²−y² − (dxz + dyz)/2 − dz² is −0.01, with z along the axis of Vzz. These counts move charge from anions to cations, so they compare only between sites with like neighbours, and to about 0.03 electron. A positive imbalance makes Vzz more positive, but uneven p orbitals, which aren't counted, often outweigh it.", "The isomer shift is against a source in Pt, from the density at the nucleus by a straight line that is fitted to the measured shifts of 12 sites. It misses those by nearly a fifth of their range, so the shift isn't given as a value."]}, "run_times": {"this_property": ["r²SCAN single point with electric field gradients (10 atoms, 2,250 k-points): 5.1 min on 4 vCPUs (Intel Xeon).", "r²SCAN single point with electric field gradients on a coarser k-mesh as a check (10 atoms, 968 k-points): 48 s on 4 vCPUs (Intel Xeon).", "r²SCAN single point (10 atoms, 486 k-points): 70 s on 4 vCPUs (Intel Xeon).", "Together these used 28 vCPU-minutes."]}}